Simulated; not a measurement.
{"formula": "Fe2Ni8Si", "space_group": "C2/m", "property": "band gap", "method": {"name": "HSE06, without phonons or spin–orbit coupling", "program": "dft", "known_error": "In our tests HSE06 closed several narrow gaps, of up to 0.3 eV, and an optical one of 0.75 eV. A zero can also be false where the real crystal has a lower symmetry."}, "notes": ["The remaining notes are on the crystal's structure and ground state.", "r²SCAN puts the magnetic metals Cr, Fe and Co too low in energy beside many of their compounds, so one that has been made can seem unstable, most of all where that element is among its competing phases.", "r²SCAN can give a metal moments that are too large, or that the real one lacks, and can choose the wrong order."], "values": {"band_gap_eV": 0.0}, "structure": {"cell": {"a": 12.562, "b": 3.53, "c": 5.53, "beta": 105.4}, "sites": [["Fe", "4i", 0.2748, 0, 0.355], ["Ni", "4i", 0.0908, 0, 0.4487], ["Ni", "4i", 0.179, 0, 0.9099], ["Ni", "4i", 0.3632, 0, 0.8192], ["Ni", "4i", 0.4557, 0, 0.2726], ["Si", "2a", 0, 0, 0]], "relaxed_in": "r²SCAN", "starting_structure": "a calculated one from the Alexandria database"}, "ground_state": {"method": "r²SCAN", "program": "dft", "energy_above_hull_meV_per_atom": 66, "band_gap_eV": 0.0, "magnetic_order": "ferromagnetic"}, "notes_on_the_results": {"notes": ["Neither spin has a gap at the Fermi level in HSE06.", "HSE06's result is from a start with a U on the d or f orbitals (but none in the result), which ends 3 meV per atom below the usual start, with no atom moved."]}, "run_times": {"this_property": ["HSE06 single point with band energies, 2 runs (11 atoms, 135 k-points, bands at 17 k-points, spin-polarised): 77 to 95 s each on 16 vCPUs (AMD EPYC).", "HSE06 single point (11 atoms, 135 k-points, spin-polarised): 49 s on 16 vCPUs (AMD EPYC).", "Together these used 59 vCPU-minutes."]}}